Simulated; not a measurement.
{"material": "amorphous SiO₂/largely crystalline HfO₂ with an oxide layer of 75% Ti and 25% Ga", "family": "dipole layers between amorphous silica and largely crystalline hafnia", "design": {"dopant": "Ga", "codopant": "Ti", "share": 75}, "added_cations_1e14_per_cm2": {"Ga": 1.81, "Ti": 5.44}, "method": "Learned potentials made this structure. NEP89 quenched the two films, and PET-MAD relaxed them, and then, with every mass set to 25 u, melted the middle of the stack at 5000 K, held it at 3200 K for 4.5 ps, cooled it to 1400 K in 9 ps and then to 100 K, and relaxed it. r²SCAN at 500 eV (PAW, Γ point, dipole correction) then relaxed it for up to 12 steps, towards 0.12 eV/Å. Atoms tagged 0 stayed where the potentials put them, and those tagged 2 moved as one body. The undoped stacks' and crystalline oxides' values were calculated beforehand in the DFT code, with the same PAW files. A threshold shift is the vacuum step of a blank, which is the same stack with a layer of HfO₂, less this stack's.", "check_against_measurements": "This method missed its check: for six elements, differences between mean shifts were 0.32 V off, where 0.25 was allowed and predicting no change gives 0.44. That supports a large change's direction, and not its size. The other quantities are unchecked. No measured shift was compared for Ga. Measured with Ti alone, in other stacks: about +0.25 V for 1 nm of its oxide (Maeng et al., Applied Physics Letters 96, 082905, 2010).", "limits": "There is no silicon channel, gate metal or fixed charge, and the layer was put at the interface by hand. The potentials have no explicit long-range electrostatics. PET-MAD's energies favour large dipoles more than r²SCAN's do, so it probably exaggerates differences between layers. The slab's free faces can set its gap. The melt's height is fixed by an assumed volume for each oxide, which the added thickness mostly repeats.", "note": "This is one small glass. Its step scatters from glass to glass by 0.6 to 1.2 V, depending on the layer, so only the mean of many is a prediction. A state's shares are as the DFT code divides it among the atoms, and another division would give other shares.", "zero_of_the_shifts": "The blank only adds HfO₂ to HfO₂, which should shift nothing, yet its vacuum step lies 0.26 ± 0.05 V from that of the stack with no layer, for an unknown cause. So the zero of these shifts is unsure by about that much, and those from the blank were mostly more negative than the measured ones.", "threshold_shift_of_all_cells_V": {"mean": 0.003, "standard_error": 0.065, "cells": 126, "mean_from_the_stack_with_no_layer": 0.259}, "r2SCAN": {"vacuum_step_hafnia_less_silica_eV": -1.176, "slab_gap_eV": 2.607, "highest_filled_state_shares": {"O": 0.94, "Si": 0.0, "Hf": 0.05, "Ti": 0.01, "Ga": 0.0}, "lowest_empty_state_shares": {"O": 0.21, "Si": 0.0, "Hf": 0.01, "Ti": 0.76, "Ga": 0.01}, "threshold_shift_V": -0.368, "largest_force_left_eV_per_angstrom": 0.423, "dopants": {"Ga": {"effective_coordination_number": 3.91, "oxygen_bond_angstrom": 1.833, "share_of_its_oxygens_on_Si": 0.38, "share_of_its_oxygens_on_Hf": 0.25}, "Ti": {"effective_coordination_number": 4.25, "oxygen_bond_angstrom": 1.873, "share_of_its_oxygens_on_Si": 0.19, "share_of_its_oxygens_on_Hf": 0.67}}, "Si_O_Si_bridges": 41, "oxygens_on_one_Si": 14, "O_O_bonds": 0}, "structure_from_the_learned_potentials": {"cell_angstrom": [10.5, 10.5, 29.0], "elements": "O Si Si Si O O O Si O O O O O O O Si O O Si Si O O Si O O Si O O Si O Si O Si O Si O O O Si O O O O O Si Si O O O Si O O O O Si O O Si O O O O O Si O Si O Si Si Si O O O O O Hf O Hf O O Hf Hf Hf Hf Hf O O O Hf O O O O Hf O Hf O O O O O O O O O O O O O Hf O Hf Hf O Hf Hf O O O O Hf Hf O O O Hf O O Hf O Hf Hf Hf O O O Hf O O O O Hf O O O Ti Ti O O O O O O O Ti Ti Ti Ti O O O O O O Ga O Ga", "tags": "11101010011010101100010010001110100001111110111101101010100001010011101011112111111121212122222122121222122212212221111121112221112222112212212111111111111111111111111", "positions_angstrom": [[0.772, 8.045, 10.577], [7.165, 8.512, 10.509], [3.881, 5.989, 11.866], [6.634, 8.382, 7.627], [5.468, 1.027, 13.027], [3.826, 2.789, 8.942], [8.769, 8.489, 10.533], [9.465, 2.589, 8.394], [0.504, 2.255, 7.931], [3.081, 7.297, 11.388], [2.764, 4.957, 12.381], [0.215, 10.23, 7.888], [8.356, 6.738, 13.109], [9.564, 5.928, 6.207], [6.537, 9.51, 11.608], [0.152, 10.073, 6.253], [9.926, 1.304, 12.355], [7.294, 4.785, 11.56], [8.408, 1.641, 5.958], [4.251, 2.934, 7.402], [5.741, 6.997, 7.628], [4.312, 9.323, 12.873], [5.97, 5.375, 7.549], [7.142, 5.053, 6.486], [4.685, 5.25, 10.679], [5.689, 0.572, 6.22], [8.088, 7.968, 7.083], [10.138, 7.206, 8.518], [0.126, 1.907, 11.029], [2.415, 2.983, 13.98], [6.278, 5.429, 10.461], [8.391, 1.663, 7.592], [4.389, 2.131, 10.372], [6.766, 9.087, 9.069], [2.854, 0.858, 6.265], [1.548, 0.157, 5.593], [4.211, 0.313, 5.55], [1.121, 0.95, 10.133], [9.89, 7.403, 10.097], [9.382, 4.29, 12.974], [5.844, 2.659, 11.029], [0.05, 8.612, 15.192], [3.365, 2.517, 11.532], [4.683, 4.481, 7.103], [1.631, 7.829, 11.891], [2.981, 9.246, 13.798], [2.001, 1.49, 17.15], [9.444, 2.394, 10.006], [3.076, 2.492, 6.34], [6.033, 2.552, 12.656], [0.955, 3.16, 11.664], [6.43, 4.784, 8.985], [6.596, 7.011, 10.536], [9.149, 4.119, 7.998], [8.684, 5.496, 12.129], [2.651, 0.53, 7.876], [4.183, 5.04, 15.594], [9.586, 7.378, 6.984], [9.504, 0.503, 5.559], [8.792, 3.213, 5.559], [6.974, 1.133, 5.369], [4.554, 0.492, 10.581], [6.045, 9.573, 6.714], [5.17, 10.304, 11.948], [5.433, 1.809, 7.256], [8.686, 4.574, 6.504], [1.789, 9.223, 12.698], [0.4, 1.652, 16.83], [2.368, 3.405, 12.422], [1.196, 0.878, 8.509], [2.923, 7.836, 14.666], [10.424, 8.464, 6.087], [8.106, 7.782, 19.776], [1.243, 5.336, 19.729], [1.252, 2.664, 20.039], [9.401, 2.535, 13.781], [10.11, 1.401, 21.816], [3.358, 4.916, 19.714], [4.904, 8.438, 20.067], [5.205, 5.397, 19.802], [2.938, 1.917, 19.178], [3.746, 7.066, 16.528], [10.379, 9.648, 19.519], [6.748, 9.134, 19.418], [6.61, 5.18, 23.204], [8.387, 5.164, 19.916], [4.861, 9.132, 23.569], [6.524, 2.352, 18.302], [4.862, 7.764, 22.098], [5.449, 10.034, 15.734], [3.106, 3.929, 21.618], [6.61, 6.648, 21.81], [10.113, 3.929, 21.621], [10.11, 5.178, 23.207], [3.108, 1.4, 21.813], [8.192, 1.434, 18.197], [4.857, 3.883, 23.569], [1.363, 9.128, 23.57], [4.815, 1.925, 15.74], [10.109, 6.648, 21.814], [7.004, 5.233, 17.849], [1.362, 3.882, 23.581], [1.359, 1.071, 23.631], [8.36, 1.075, 23.63], [9.911, 5.494, 17.983], [8.356, 6.326, 23.628], [6.617, 3.927, 21.621], [4.861, 1.073, 23.623], [4.627, 2.759, 20.058], [4.86, 2.514, 22.098], [6.617, 9.177, 21.615], [10.153, 3.98, 19.505], [1.359, 7.763, 22.096], [1.359, 6.325, 23.628], [8.361, 7.765, 22.096], [1.016, 6.715, 18.281], [7.437, 9.931, 17.612], [7.917, 9.884, 15.124], [3.068, 3.676, 18.249], [1.318, 8.067, 19.903], [10.11, 10.425, 23.201], [3.174, 9.027, 19.299], [1.645, 0.052, 19.473], [10.158, 8.307, 17.976], [3.112, 6.649, 21.814], [6.612, 10.429, 23.2], [10.112, 9.178, 21.614], [4.098, 0.297, 18.589], [6.57, 3.971, 19.476], [7.209, 5.023, 14.96], [1.359, 2.516, 22.105], [8.362, 2.518, 22.103], [3.109, 10.425, 23.2], [8.365, 3.883, 23.58], [5.542, 7.253, 15.414], [5.85, 8.023, 17.83], [3.109, 5.178, 23.205], [6.614, 1.4, 21.811], [0.932, 6.817, 12.949], [4.862, 6.325, 23.631], [8.363, 9.132, 23.572], [3.7, 0.355, 16.469], [3.109, 9.177, 21.613], [3.148, 8.91, 17.201], [7.8, 1.786, 16.066], [9.325, 9.191, 16.29], [5.602, 5.57, 14.475], [9.525, 5.987, 10.815], [5.016, 6.357, 12.944], [8.474, 2.688, 19.926], [5.241, 3.673, 13.524], [1.817, 6.438, 16.43], [7.423, 2.22, 13.505], [10.214, 5.828, 15.184], [0.937, 7.011, 14.767], [6.708, 0.916, 15.075], [6.542, 8.619, 16.302], [8.252, 6.254, 18.467], [3.161, 6.758, 18.554], [8.531, 0.0, 19.697], [2.772, 10.472, 14.792], [10.076, 0.25, 17.269], [8.216, 7.544, 16.315], [0.048, 2.041, 15.32], [8.501, 6.288, 14.881], [10.05, 2.624, 17.864], [3.935, 3.294, 14.923]]}, "structure_after_r2SCAN": {"cell_angstrom": [10.5, 10.5, 29.0], "elements": "O Si Si Si O O O Si O O O O O O O Si O O Si Si O O Si O O Si O O Si O Si O Si O Si O O O Si O O O O O Si Si O O O Si O O O O Si O O Si O O O O O Si O Si O Si Si Si O O O O O Hf O Hf O O Hf Hf Hf Hf Hf O O O Hf O O O O Hf O Hf O O O O O O O O O O O O O Hf O Hf Hf O Hf Hf O O O O Hf Hf O O O Hf O O Hf O Hf Hf Hf O O O Hf O O O O Hf O O O Ti Ti O O O O O O O Ti Ti Ti Ti O O O O O O Ga O Ga", "tags": "11101010011010101100010010001110100001111110111101101010100001010011101011112111111121212122222122121222122212212221111121112221112222112212212111111111111111111111111", "positions_angstrom": [[0.731, 8.151, 10.525], [7.122, 8.534, 10.525], [3.768, 5.986, 11.853], [6.634, 8.382, 7.627], [5.476, 1.102, 13.051], [3.826, 2.789, 8.942], [8.726, 8.512, 10.54], [9.465, 2.589, 8.394], [0.504, 2.255, 7.931], [3.018, 7.317, 11.349], [2.609, 4.946, 12.282], [0.215, 10.23, 7.888], [8.257, 6.87, 12.994], [9.564, 5.928, 6.207], [6.489, 9.532, 11.621], [0.152, 10.073, 6.253], [9.702, 1.085, 12.252], [7.244, 4.832, 11.532], [8.408, 1.641, 5.958], [4.251, 2.934, 7.402], [5.741, 6.997, 7.628], [4.274, 9.404, 12.928], [5.97, 5.375, 7.549], [7.142, 5.053, 6.486], [4.63, 5.274, 10.687], [5.689, 0.572, 6.22], [8.088, 7.968, 7.083], [10.138, 7.206, 8.518], [0.034, 1.748, 11.04], [2.382, 3.021, 14.02], [6.218, 5.46, 10.447], [8.391, 1.663, 7.592], [4.324, 2.168, 10.402], [6.766, 9.087, 9.069], [2.854, 0.858, 6.265], [1.548, 0.157, 5.593], [4.211, 0.313, 5.55], [1.119, 0.928, 10.134], [9.861, 7.457, 10.08], [9.328, 4.442, 12.938], [5.736, 2.746, 11.071], [-0.025, 8.765, 15.0], [3.195, 2.527, 11.474], [4.683, 4.481, 7.103], [1.588, 7.908, 11.835], [2.898, 9.319, 13.789], [1.774, 1.615, 17.078], [9.442, 2.382, 9.997], [3.076, 2.492, 6.34], [6.001, 2.658, 12.69], [0.745, 2.956, 11.966], [6.43, 4.784, 8.985], [6.514, 7.045, 10.536], [9.149, 4.119, 7.998], [8.615, 5.595, 12.069], [2.651, 0.53, 7.876], [4.017, 5.132, 15.61], [9.586, 7.378, 6.984], [9.504, 0.503, 5.559], [8.792, 3.213, 5.559], [6.974, 1.133, 5.369], [4.527, 0.538, 10.627], [6.045, 9.573, 6.714], [5.15, 10.359, 11.991], [5.433, 1.809, 7.256], [8.686, 4.574, 6.504], [1.772, 9.307, 12.623], [0.179, 1.854, 16.75], [2.268, 3.383, 12.464], [1.196, 0.878, 8.509], [2.786, 7.902, 14.638], [10.424, 8.464, 6.087], [8.204, 8.096, 19.901], [1.004, 5.492, 19.698], [1.028, 2.874, 20.026], [9.441, 2.608, 13.532], [9.894, 1.611, 21.806], [3.127, 5.034, 19.68], [4.729, 8.634, 19.962], [4.975, 5.565, 19.688], [2.636, 2.086, 19.098], [3.488, 7.09, 16.524], [10.116, 9.746, 19.533], [6.674, 9.262, 19.471], [6.394, 5.39, 23.195], [8.041, 5.391, 19.91], [4.646, 9.342, 23.559], [6.254, 2.395, 18.367], [4.646, 7.974, 22.089], [5.317, 10.098, 15.756], [2.89, 4.14, 21.609], [6.394, 6.858, 21.8], [9.898, 4.139, 21.612], [9.894, 5.389, 23.198], [2.892, 1.61, 21.804], [7.973, 1.625, 18.174], [4.641, 4.093, 23.56], [1.147, 9.339, 23.561], [4.704, 1.986, 15.744], [9.893, 6.858, 21.805], [6.836, 5.124, 17.75], [1.146, 4.092, 23.572], [1.143, 1.282, 23.622], [8.144, 1.285, 23.62], [9.607, 5.726, 17.999], [8.14, 6.537, 23.618], [6.401, 4.138, 21.612], [4.645, 1.283, 23.614], [4.335, 2.986, 20.027], [4.645, 2.724, 22.088], [6.402, 9.387, 21.606], [9.886, 4.197, 19.48], [1.143, 7.974, 22.086], [1.143, 6.535, 23.619], [8.145, 7.976, 22.087], [0.747, 6.867, 18.265], [7.047, 10.161, 17.668], [7.762, 9.997, 15.194], [2.807, 3.843, 18.166], [1.09, 8.206, 19.888], [9.894, 10.636, 23.192], [2.96, 9.19, 19.284], [1.361, 0.198, 19.427], [10.039, 8.54, 17.84], [2.896, 6.859, 21.804], [6.396, 10.639, 23.191], [9.896, 9.388, 21.605], [3.805, 0.473, 18.575], [6.291, 4.073, 19.456], [7.078, 5.198, 14.907], [1.143, 2.726, 22.095], [8.146, 2.728, 22.093], [2.893, 10.635, 23.191], [8.149, 4.093, 23.57], [5.373, 7.363, 15.617], [6.385, 7.8, 18.028], [2.893, 5.388, 23.196], [6.398, 1.61, 21.801], [0.852, 6.906, 12.872], [4.646, 6.536, 23.622], [8.148, 9.342, 23.562], [3.567, 0.446, 16.463], [2.893, 9.387, 21.604], [3.18, 8.991, 17.192], [7.544, 1.942, 16.102], [9.309, 9.329, 16.163], [5.455, 5.756, 14.564], [9.489, 6.035, 10.768], [4.835, 6.404, 12.987], [8.248, 2.902, 19.892], [5.154, 3.741, 13.553], [1.562, 6.584, 16.415], [7.425, 2.384, 13.472], [10.073, 5.945, 15.107], [0.8, 7.116, 14.687], [6.532, 1.019, 15.105], [6.517, 8.755, 16.4], [7.839, 6.377, 18.409], [2.912, 6.893, 18.53], [8.358, 0.217, 19.653], [2.64, 10.532, 14.788], [9.804, 0.466, 17.079], [8.136, 7.711, 16.149], [-0.133, 2.284, 15.233], [8.384, 6.428, 14.764], [9.873, 2.817, 17.826], [3.878, 3.388, 14.949]]}, "run_times": ["melt and quench of 2 cells with the learned potential PET-MAD, 64 runs (167 atoms): 2,525 to 5,817 s each on 4 vCPUs (AMD EPYC, Intel Xeon).", "r²SCAN relaxation, 128 runs (167 atoms): 104 to 1,191 s each on 16 vCPUs (AMD EPYC, Intel Xeon).", "HSE06 single point, 4 runs (167 atoms): 773 to 1,158 s each on 16 vCPUs (Intel Xeon)."]}